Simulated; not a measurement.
{"formula": "Cs3TlMn2Cl8", "space_group": "P-3m1", "property": "orbital make-up of the electronic states", "method": {"name": "r²SCAN+U+rVV10 (U = 1.7 eV on Mn), with Löwdin's projections of the states", "program": "our DFT code", "known_error": "In our tests on eleven compounds of Cr to Ni, VASP's U, which acts on other orbitals than our DFT code's, gave the d states 1 to 9 points more of the valence edge, in one made the lowest empty state another band's, and moved the d states' centre up by up to 0.4 eV and the anion's p down by up to 0.6 in the five where those were compared, while another choice of orbitals often changes a share by 10 to 60% of itself."}, "notes": ["Our DFT code projects the states on free atoms' orbitals, made orthogonal by Löwdin's method, and our own script averages over energy, so counts and shares are approximate.", "A shell's centre is the mean energy of the middle 80% of its filled states, over all its element's atoms, and its marks are the means around their 10% and 90% points. Its count includes its share of the bonds, so a formally empty shell has one too.", "Energies are from the valence-band top, and states are counted down to −12 eV, or −17 for Cs 5p, Tl 6s, Tl 6p and Cl 3p. A shell may have gaps between its marks, so its centre is a mean and needn't be a level. Weight in a distant band can pull a mark far out, and the centre too.", "The U lowers the filled states of the shell that it acts on and raises the empty ones, so these figures depend on its size.", "The shares of the highest filled and the lowest empty state are means over any states that are degenerate with them. Those within 0.3 eV can differ, since a flatter band nearby can outweigh that state.", "The rest of the states lies in shells that aren't named, such as most elements' outer s, or in no orbital, as between the atoms. Most metals' empty p shells aren't projected on, so their neighbours' counts and shares take in part of that weight.", "The empty d shell of Cs isn't projected on, so the other atoms' shares take in part of that weight.", "These states are calculated without spin–orbit coupling, which would split Cs 5p and Tl 6p.", "The remaining notes are on the crystal's structure and ground state.", "In our tests on five chlorides and bromides, the gap in r²SCAN with a U was up to 1.5 eV too narrow.", "With spin–orbit coupling a gap in r²SCAN+U+rVV10 is usually too narrow, so it needn't be nearer the real one than the gap without.", "r²SCAN+U+rVV10 can choose the wrong magnetic order, or give one to a crystal that really has none."], "values": {"filled_shells": {"Cs 5p": {"electrons_per_atom": 6.0, "centre_eV": -7.15, "lower_mark_eV": -7.4, "upper_mark_eV": -6.9}, "Tl 6s": {"electrons_per_atom": 1.9, "centre_eV": -3.1, "lower_mark_eV": -5.2, "upper_mark_eV": -0.1}, "Tl 6p": {"electrons_per_atom": 0.9, "centre_eV": null, "lower_mark_eV": null, "upper_mark_eV": -1.4}, "Mn 3d": {"electrons_per_atom": 5.2, "centre_eV": -2.6, "lower_mark_eV": -3.8, "upper_mark_eV": -0.5}, "Cl 3p": {"electrons_per_atom": 5.7, "centre_eV": -2.06, "lower_mark_eV": -3.6, "upper_mark_eV": -0.9}}, "shares_within_0.3_eV_of_the_valence_band_top_percent": {"Cl 3p": 55, "Tl 6s": 22, "Mn 3d": 20, "Tl 6p": 1, "the rest": 3}, "shares_within_0.3_eV_of_the_conduction_band_bottom_percent": {"Tl 6p": 41, "Mn 3d": 31, "Cl 3p": 4, "the rest": 24}, "shares_of_the_highest_filled_state_percent": {"Cl 3p": 54, "Tl 6s": 24, "Mn 3d": 18, "Tl 6p": 1, "the rest": 2}, "shares_of_the_lowest_empty_state_percent": {"Tl 6p": 43, "Mn 3d": 30, "Cl 3p": 3, "the rest": 23}}, "structure": {"cell": {"a": 7.476, "c": 9.855}, "sites": [["Cs", "1a", 0, 0, 0], ["Cs", "2d", "1/3", "2/3", 0.385], ["Tl", "1b", 0, 0, 0.5], ["Mn", "2d", "1/3", "2/3", 0.8179], ["Cl", "2d", "1/3", "2/3", 0.0516], ["Cl", "6i", 0.1706, 0.8294, 0.7077]], "relaxed_in": "r²SCAN+U+rVV10 (U = 1.7 eV on Mn)", "starting_structure": "a calculated one from the Alexandria database"}, "ground_state": {"method": "r²SCAN+U+rVV10", "program": "our DFT code", "energy_above_hull_meV_per_atom": 81, "magnetic_order": "antiferromagnetic"}, "notes_on_the_results": {"notes": ["Part of Tl 6p lies far down, among the s bands, which pull its lower mark down to −14.5 eV, and can pull its centre too, which comes out at −6.02 eV, so neither is given as a value.", "The highest energy at which Cs 5p holds most of the states is −6.84 eV, and the next band begins 1.55 eV above that."]}, "run_times": {"this_property": ["Our DFT code, r²SCAN+U+rVV10 single point with density of states (14 atoms, 48 k-points, 486-point k-mesh for the density of states, spin-polarised): 75 s on 16 vCPUs (Intel Xeon)."]}}